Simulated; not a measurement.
{"formula": "C6H6NO6PZn", "space_group": "P2_1/m", "property": "orbital make-up of the electronic states", "method": {"name": "r²SCAN+rVV10, with Löwdin's projections of the states", "program": "our DFT code", "known_error": "In our tests on 61 crystals, our DFT code and VASP agreed within 0.05 eV on a centre and 1 point on a share nine times in ten, but another choice of orbitals often changes a share by 10 to 60% of itself, and typically moves a centre by 0.1 eV, or by 0.3 for an early metal's d and 0.7 for a metal's p."}, "notes": ["Our DFT code projects the states on free atoms' orbitals, made orthogonal by Löwdin's method, and our own script averages over energy, so counts and shares are approximate.", "A shell's centre is the mean energy of the middle 80% of its filled states, over all its element's atoms, and its marks are the means around their 10% and 90% points. Its count includes its share of the bonds, so a formally empty shell has one too.", "What a shell has below the lowest energy that is counted, as in the 2s bands of N, O and F, is left out, so its count can be short.", "In our tests against measurement (in arXiv:1505.05245 and arXiv:2007.11150), r²SCAN put the d states of Zn and Cd 1.6 to 3.2 eV too high.", "Energies are from the valence-band top, and states are counted down to −12 eV, or −17 for Zn 3d. A shell may have gaps between its marks, so its centre is a mean and needn't be a level. Weight in a distant band can pull a mark far out, and the centre too.", "The shares of the highest filled and the lowest empty state are means over any states that are degenerate with them. Those within 0.3 eV can differ, since a flatter band nearby can outweigh that state.", "The rest of the states lies in shells that aren't named, such as most elements' outer s, or in no orbital, as between the atoms. Most metals' empty p shells aren't projected on, so their neighbours' counts and shares take in part of that weight.", "The remaining notes are on the crystal's structure and ground state.", "The gap in r²SCAN+rVV10 is typically 20 to 30% too narrow, by our tests."], "values": {"filled_shells": {"N 2p": {"electrons_per_atom": 3.6, "centre_eV": -4.56, "lower_mark_eV": -9.9, "upper_mark_eV": -1.1}, "H 1s": {"electrons_per_atom": 0.5, "centre_eV": -6.4, "lower_mark_eV": -9.8, "upper_mark_eV": -3.5}, "Zn 3d": {"electrons_per_atom": 10.0, "centre_eV": -3.77, "lower_mark_eV": -5.3, "upper_mark_eV": -1.6}, "C 2p": {"electrons_per_atom": 2.5, "centre_eV": -5.02, "lower_mark_eV": -9.2, "upper_mark_eV": -1.4}, "P 3p": {"electrons_per_atom": 1.3, "centre_eV": -5.3, "lower_mark_eV": -8.6, "upper_mark_eV": -2.6}, "O 2p": {"electrons_per_atom": 4.9, "centre_eV": -3.55, "lower_mark_eV": -7.5, "upper_mark_eV": -0.9}}, "shares_within_0.3_eV_of_the_valence_band_top_percent": {"O 2p": 66, "Zn 3d": 18, "N 2p": 8, "C 2p": 4, "H 1s": 1, "the rest": 5}, "shares_within_0.3_eV_of_the_conduction_band_bottom_percent": {"C 2p": 62, "N 2p": 18, "O 2p": 16, "the rest": 3}, "shares_of_the_highest_filled_state_percent": {"O 2p": 64, "Zn 3d": 18, "N 2p": 8, "C 2p": 5, "H 1s": 1, "the rest": 5}, "shares_of_the_lowest_empty_state_percent": {"C 2p": 61, "N 2p": 20, "O 2p": 15, "P 3p": 1, "the rest": 3}}, "structure": {"cell": {"a": 8.007, "b": 6.48, "c": 8.986, "beta": 114.75}, "sites": [["N", "2e", 0.0301, 0.25, 0.2396], ["H", "2e", 0.2091, 0.25, 0.6521], ["H", "2e", 0.4818, 0.25, 0.3302], ["H", "2e", 0.8073, 0.25, 0.7308], ["H", "2e", 0.9073, 0.25, 0.4002], ["H", "4f", 0.479, 0.6334, 0.8977], ["Zn", "2e", 0.7839, 0.25, 0.0281], ["C", "2e", 0.0386, 0.25, 0.3918], ["C", "2e", 0.1853, 0.25, 0.2167], ["C", "2e", 0.204, 0.25, 0.5296], ["C", "2e", 0.357, 0.25, 0.3495], ["C", "2e", 0.3661, 0.25, 0.5071], ["C", "2e", 0.5454, 0.25, 0.6537], ["P", "2e", 0.1629, 0.25, 0.0048], ["O", "2e", 0.5488, 0.25, 0.7916], ["O", "2e", 0.605, 0.25, 0.1455], ["O", "2e", 0.6911, 0.25, 0.6224], ["O", "2e", 0.9548, 0.25, 0.9022], ["O", "4f", 0.2613, 0.0588, 0.9853]], "relaxed_in": "r²SCAN+rVV10", "starting_structure": "a measured one from the Crystallography Open Database"}, "ground_state": {"method": "r²SCAN+rVV10", "program": "our DFT code", "energy_above_hull_meV_per_atom": 183, "magnetic_order": "none"}, "run_times": {"this_property": ["Our DFT code, r²SCAN+rVV10 single point with density of states (42 atoms, 48 k-points, 504-point k-mesh for the density of states): 62 s on 16 vCPUs (AMD EPYC)."]}}